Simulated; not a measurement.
{"formula": "VMn4Ni15", "space_group": "P4/mmm", "property": "magnetic ground state among collinear orders", "method": {"name": "r²SCAN", "program": "dft", "known_error": "On metals of V to Ni other than oxides and halides in our tests, it told rightly whether a magnet has a net moment or is an antiferromagnet in 82 of 96, made strong magnets' net moments 14% too large on average, and gave moments to 13 of 22 that have no magnetic order. Its competing phases and elements may have used any of our builds. Put on one zero, their energies agreed within 0.13 meV per atom in nine of ten, but about one magnetic run in fifty ended in another state."}, "notes": ["The moments are spins alone, and a site's is that within a sphere whose radius is about 0.4 of its atom's shortest bond.", "A label such as Mn1 counts that element's sites, in the structure's order.", "Moments that are too large can reverse the polarisation's sign, as they do in iron.", "In our tests r²SCAN made most magnetic metals' net moments too large, a few by over half. A weak moment can be several times too large, and even a large one may not be real."], "caution": "Some of these results are doubtful; see the notes after them.", "structure": {"cell": {"a": 3.543, "c": 17.705}, "sites": [["V", "1a", 0, 0, 0], ["Mn", "2g", 0, 0, 0.2005], ["Mn", "2g", 0, 0, 0.3999], ["Ni", "1c", 0.5, 0.5, 0], ["Ni", "2e", 0, 0.5, 0.5], ["Ni", "2h", 0.5, 0.5, 0.1976], ["Ni", "2h", 0.5, 0.5, 0.3994], ["Ni", "4i", 0, 0.5, 0.0967], ["Ni", "4i", 0, 0.5, 0.2994]], "relaxed_in": "r²SCAN", "starting_structure": "a calculated one from the Alexandria database"}, "values": {"magnetic_order": "ferromagnetic", "kind_of_order_is_decided_in_this_method": false, "net_moment_μB_per_formula_unit": 22.03, "magnetisation_T": 1.16, "site_moments_μB": {"V": -0.19, "Mn1": 3.62, "Mn2": 3.53, "Ni1": 0.07, "Ni2": 0.73, "Ni3": 0.68, "Ni4": 0.76, "Ni5": 0.33, "Ni6": 0.74}, "spin_polarisation_at_fermi_level_percent": -30, "list_of_orders": [{"order": "parallel spins", "energy_meV_per_magnetic_atom": 0}, {"order": "spins opposed in none of the Mn1–Mn2 pairs at 3.53 Å, none of the Mn1–Mn1 pairs at 3.54 Å, none of the Mn2–Mn2 pairs at 3.54 Å and 1/5 of the Mn1–Mn1 pairs at 7.09 Å", "energy_meV_per_magnetic_atom": 0.5}, {"order": "spins opposed in half of the Mn1–Mn2 pairs at 3.53 Å, none of the Mn1–Mn1 pairs at 3.54 Å, none of the Mn2–Mn2 pairs at 3.54 Å and 1/5 of the Mn1–Mn1 pairs at 7.09 Å", "energy_meV_per_magnetic_atom": 28}, {"order": "spins opposed in all of the Mn1–Mn2 pairs at 3.53 Å, none of the Mn1–Mn1 pairs at 3.54 Å, none of the Mn2–Mn2 pairs at 3.54 Å and none of the Mn1–Mn1 pairs at 7.09 Å", "energy_meV_per_magnetic_atom": 55}]}, "ground_state": {"method": "r²SCAN", "program": "dft", "energy_above_hull_meV_per_atom": 4}, "notes_on_the_results": {"notes": ["By their coarse meshes of k-points, the list's energies can be several meV off.", "The polarisation is averaged over about 0.1 eV, and is negative since it favours the minority spin.", "The magnetic order is undecided, since the lowest states are too close to rank with confidence. One of them has opposed spins and no net moment, and the values are for another.", "This is the lowest state found from 28 collinear starts. The list's distances and energies, per magnetic atom, are from rougher runs with fewer k-points, on the structure relaxed from parallel spins. With the full k-points, and relaxed only where that promised a gain, the best other state lies 0.3 meV per magnetic atom higher. The list leaves out further states, from +31 up. The atoms that count as magnetic here are all of the Mn and 2/3 of the Ni."]}}